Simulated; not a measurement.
{"material": "amorphous Ge₂₁P₆Se₆₅S₈", "family": "infrared chalcogenide glasses", "design": {"base": "Se", "second": "P", "second_percent": 6, "third": "Ge", "third_percent": 21, "fourth": "S", "fourth_percent": 8}, "nominal_atomic_percent": {"Ge": 21.0, "P": 6.0, "S": 8.0, "Se": 65.0}, "method": "One cell of this glass, which learned potentials quenched from the melt and DFT then relaxed. One cell's values scatter about the glass's. The melts were cooled under a load, which was chosen to bring six trial glasses near their measured densities. So fast a quench leaves more disorder than a real glass has, and the composition may really crystallise or unmix. VASP then calculated the cells in r²SCAN+rVV10 at one k-point, without spin. A cell counts as relaxed if no force is over 0.15 eV/Å. A learned potential proposes how the ions follow a strain or a field, and directions in which it slides are pinned. That can leave one cell's modulus a fifth too high. The moduli are Voigt's averages, an upper bound. Neighbours are counted within 0.4 Å of the sum of their covalent radii but not across four-membered rings, and their means are over the atoms. The mean bond length averages each kind of bond's median. The formation energy is from the elements' crystals and molecules, whose runs had their own cutoff and k-meshes, with no correction. The electrons' responses are plain r²SCAN's. The spectrum is of independent electrons on a finer mesh, with the empty bands raised by HSE06's shift. Tauc's line is fitted where α is 100,000 to 400,000 per cm. The index is at 1550 nm, from that spectrum alone. The index leaves out the defects' absorption, below the Tauc gap or under 0.25 eV in r²SCAN. A nearly gapless cell's index can be a fifth from the others'.", "check_against_measurements": {"summary": "Against measurements on chalcogenide films and glasses, this method's mean error, and its root-mean-square error in a change, were: density 3% low and 4% (32 cases, and 1 with no value); Young's modulus 14% low and 20% (32 cases); index 7% high and 11% (18 cases); dielectric constant κ 4% high and 24% (8 cases, and 2 with no value); Tauc gap 22% low and 29% (27 cases). Over amorphous materials of all sorts, they were 1% high and 2% for 50 bond lengths, and 1% high and 13% for 53 coordination numbers. Between like materials the Tauc gap did no better than predicting no change. There were too few cases to judge dielectric constant κ. No formation energy or thermal conductivity was compared.", "properties": {"density": {"bar": "met", "least_change_taken_as_resolved": "10%"}, "Young's modulus": {"bar": "missed, with an error in a change of 20%, against a bar of 13% and 44% for predicting no change", "least_change_taken_as_resolved": "22%"}, "refractive index": {"bar": "missed, with an error in a change of 11%, against a bar of 3.5% and 22% for predicting no change", "least_change_taken_as_resolved": "13%"}, "mean bond length": {"bar": "missed, with an error in a change of 2.7% among films, against a bar of 2% and 22% for predicting no change", "least_change_taken_as_resolved": "4%"}, "mean coordination number": {"bar": "missed, with an error in a change of 13% (15% among films), against a bar of 10% and 69% for predicting no change", "least_change_taken_as_resolved": "17%"}}, "failed": {"Tauc gap, between like materials": "an error in a change of 29%, against a bar of 9% and 24% for predicting no change"}}, "atoms_in_the_cell": {"Ge": 21, "P": 6, "S": 8, "Se": 65}, "density_g_per_cm3": 4.044, "youngs_modulus_gpa": 16.982, "mean_coordination": 2.48, "mean_bond_length_angstrom": 2.342, "formation_energy_ev_per_atom": -0.138, "static_dielectric_constant": 8.057, "refractive_index": 2.493, "tauc_gap_ev": 1.633, "bulk_modulus_gpa": 13.616, "shear_modulus_gpa": 6.572, "electronic_dielectric_constant": 6.228, "hse06_gap_between_levels_at_gamma_ev": 1.894, "failures": [], "structure_from_the_learned_potential": {"cubic_cell_side_angstrom": 14.356, "positions_angstrom": {"Ge": [[12.578, 12.836, 5.68], [8.658, 5.99, 10.098], [3.343, 9.575, 5.454], [0.705, 7.25, 12.358], [1.004, 4.23, 2.459], [11.982, 4.309, 3.044], [9.352, 11.043, 12.528], [13.33, 12.214, 1.852], [5.871, 4.354, 9.098], [6.669, 3.772, 12.461], [3.581, 1.4, 2.211], [7.097, 10.199, 0.792], [0.007, 4.08, 11.258], [4.11, 12.412, 10.057], [6.571, 8.439, 3.848], [8.938, 2.807, 3.94], [11.689, 2.266, 10.599], [11.757, 13.275, 13.903], [11.99, 5.282, 8.69], [3.147, 7.156, 3.197], [2.13, 9.763, 11.328]], "P": [[4.596, 4.078, 1.043], [4.329, 12.694, 6.295], [13.055, 6.921, 1.013], [6.487, 2.926, 1.312], [4.917, 12.924, 0.875], [9.098, 13.841, 4.768]], "S": [[11.128, 12.407, 1.536], [3.549, 2.424, 0.208], [14.144, 3.316, 0.825], [11.938, 6.233, 6.615], [10.542, 4.104, 4.743], [7.161, 2.076, 13.915], [11.201, 3.191, 8.59], [1.501, 5.144, 12.493]], "Se": [[0.979, 1.891, 11.204], [13.468, 0.674, 10.428], [7.061, 7.741, 9.902], [7.294, 7.05, 5.661], [5.172, 13.669, 11.772], [12.212, 3.907, 12.201], [8.136, 12.164, 14.267], [9.217, 11.459, 8.725], [12.267, 8.867, 1.893], [2.493, 11.401, 6.717], [13.932, 5.135, 4.111], [4.244, 10.064, 10.353], [4.767, 10.649, 1.097], [5.956, 1.342, 2.754], [1.065, 2.5, 7.366], [1.154, 0.314, 6.425], [2.337, 2.707, 3.746], [5.76, 2.564, 10.671], [2.119, 6.037, 1.379], [7.151, 13.08, 4.552], [3.092, 13.425, 2.241], [14.258, 12.325, 4.01], [8.369, 9.448, 2.677], [12.8, 7.341, 13.087], [12.649, 2.223, 2.068], [13.247, 11.473, 7.603], [3.571, 13.44, 13.47], [10.838, 6.888, 10.037], [2.015, 9.19, 3.523], [5.309, 7.321, 2.196], [12.628, 0.603, 6.49], [7.583, 2.23, 5.811], [11.611, 11.686, 12.161], [4.55, 3.519, 7.376], [14.316, 5.2, 9.151], [10.392, 0.857, 13.543], [5.516, 10.312, 4.844], [9.404, 0.918, 6.545], [9.845, 0.904, 11.272], [11.926, 9.602, 7.795], [5.244, 6.329, 10.356], [8.078, 4.569, 8.299], [3.526, 0.392, 5.819], [8.972, 8.486, 6.403], [3.301, 5.927, 5.244], [14.002, 13.776, 0.163], [9.797, 0.788, 2.984], [9.403, 8.725, 13.052], [14.023, 10.146, 0.938], [2.312, 8.63, 13.422], [0.996, 11.832, 11.633], [5.154, 5.256, 13.578], [7.736, 10.411, 7.257], [13.359, 7.875, 6.809], [7.945, 4.291, 2.318], [3.104, 7.661, 6.852], [0.858, 8.137, 10.164], [10.39, 12.043, 5.021], [7.949, 11.68, 10.719], [7.089, 8.619, 13.375], [2.789, 2.617, 8.885], [11.077, 5.835, 1.42], [8.746, 4.866, 12.197], [5.51, 13.026, 8.271], [1.799, 12.967, 9.734]]}}, "structure_relaxed_by_dft": {"cubic_cell_side_angstrom": 14.286, "positions_angstrom": {"Ge": [[12.376, 12.72, 5.459], [8.643, 5.954, 9.933], [3.418, 9.372, 5.5], [0.866, 7.083, 12.353], [1.01, 4.098, 2.531], [11.892, 4.313, 3.12], [9.29, 10.954, 12.419], [13.286, 12.305, 1.734], [5.884, 4.355, 8.864], [6.612, 3.792, 12.281], [3.6, 1.393, 2.17], [7.041, 10.105, 0.728], [14.265, 3.986, 11.223], [4.135, 12.408, 10.221], [6.532, 8.353, 3.774], [8.633, 2.982, 4.066], [11.555, 2.288, 10.532], [11.676, 13.25, 13.691], [11.985, 5.317, 8.645], [3.168, 7.076, 3.15], [2.313, 9.616, 11.443]], "P": [[4.628, 4.102, 1.057], [4.178, 12.498, 6.439], [13.081, 6.984, 1.076], [6.496, 2.879, 1.158], [4.9, 12.809, 0.888], [9.052, 13.85, 4.819]], "S": [[11.076, 12.423, 1.426], [3.428, 2.534, 0.247], [14.047, 3.245, 0.883], [11.987, 6.27, 6.572], [10.404, 4.178, 4.774], [6.992, 1.997, 13.65], [11.177, 3.223, 8.508], [1.536, 4.94, 12.471]], "Se": [[0.888, 1.78, 11.188], [13.265, 0.603, 10.44], [7.054, 7.729, 9.722], [7.296, 6.932, 5.536], [5.362, 13.672, 11.798], [12.101, 3.904, 12.158], [8.096, 12.078, 14.174], [9.147, 11.447, 8.65], [12.264, 8.969, 1.814], [2.584, 11.005, 7.032], [13.903, 5.018, 4.203], [4.447, 10.086, 10.571], [4.69, 10.539, 0.94], [5.993, 1.262, 2.591], [1.004, 2.444, 7.5], [1.077, 0.16, 6.97], [2.399, 2.615, 3.816], [5.774, 2.582, 10.453], [2.118, 5.877, 1.384], [7.039, 13.317, 4.984], [3.066, 13.356, 2.211], [14.193, 12.633, 3.903], [8.306, 9.48, 2.657], [12.891, 7.322, 13.066], [12.458, 2.235, 2.067], [13.076, 11.574, 7.491], [3.685, 13.588, 13.442], [10.823, 6.919, 9.973], [2.003, 9.074, 3.605], [5.284, 7.295, 2.059], [12.092, 0.732, 6.061], [7.011, 2.871, 5.617], [11.54, 11.619, 11.982], [4.402, 3.474, 7.266], [0.017, 5.178, 9.158], [10.176, 0.804, 13.381], [5.484, 10.254, 4.751], [9.839, 0.581, 6.685], [9.692, 0.908, 11.101], [11.811, 9.663, 7.814], [5.294, 6.28, 10.224], [8.094, 4.547, 8.057], [3.004, 14.218, 5.615], [8.931, 8.453, 6.234], [3.483, 5.75, 5.109], [13.912, 13.852, 0.02], [9.548, 0.918, 3.056], [9.409, 8.638, 12.96], [14.078, 10.231, 0.896], [2.509, 8.366, 13.476], [1.066, 11.563, 11.949], [5.101, 5.239, 13.463], [7.742, 10.386, 7.114], [13.327, 7.947, 6.943], [8.095, 4.186, 1.968], [3.333, 7.401, 6.811], [1.088, 8.016, 10.181], [10.285, 11.926, 4.669], [7.855, 11.568, 10.625], [7.104, 8.458, 13.302], [2.798, 2.652, 8.967], [11.106, 5.925, 1.497], [8.678, 4.913, 12.101], [5.252, 13.229, 8.312], [1.792, 12.839, 10.101]]}}, "run_times": ["melt and quench on a learned NEP in LAMMPS, and an anneal on PET-MAD-S 1.6, 6 runs (100 atoms): 684 to 1,168 s each on 4 vCPUs (AMD EPYC, Intel Xeon).", "r²SCAN+rVV10 relaxation in VASP, 6 runs (100 atoms): 493 to 1,595 s each on 16 vCPUs (AMD EPYC).", "r²SCAN response to a field in VASP, 4 runs (100 atoms): 2,105 to 3,087 s each on 16 vCPUs (AMD EPYC).", "r²SCAN+rVV10 force constants in VASP, 4 runs (100 atoms): 532 to 902 s each on 16 vCPUs (AMD EPYC, Intel Xeon).", "r²SCAN+rVV10 elastic constants in VASP, 6 runs (100 atoms): 1,156 to 1,594 s each on 16 vCPUs (AMD EPYC, Intel Xeon).", "HSE06 levels in VASP, 4 runs (100 atoms): 167 to 340 s each on 16 vCPUs (AMD EPYC, Intel Xeon).", "r²SCAN optical spectrum in VASP, 4 runs (100 atoms): 565 to 1,070 s each on 16 vCPUs (AMD EPYC, Intel Xeon)."]}